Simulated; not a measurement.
{"formula": "Ta3N5", "space_group": "Cmcm", "property": "the optical frequencies, with the atoms that move in each", "method": {"name": "lattice dynamics at Γ, starting from the crystal as relaxed in PBE", "program": "our DFT code", "run_in": "PBE", "as_run": ["Our DFT code calculated the vibrations at Γ by perturbation theory in PBE, for the relaxed crystal."], "in_general": "The harmonic frequencies at the zone centre of the primitive cell are calculated in the ground state's own method and magnetic order, for a metal or an insulator. They leave out the longitudinal shift, anharmonicity and the rest of the zone, so they can't show that a crystal is stable. Against 15 or more crystals' measurements, r²SCAN's and HSE06's highest frequency was typically 2 or 3% off, more if soft. Our DFT code gives the force constants, or VASP the forces on displaced atoms, from which our own scripts take them. The scripts impose the crystal's symmetry and the acoustic sum rule, and find the modes."}, "notes": ["Our DFT code calculated the vibrations at Γ by perturbation theory in PBE, for the relaxed crystal."], "values": {"lowest_optical_vibration_at_Γ_in_cm⁻¹": 83, "highest_vibration_at_Γ_without_the_longitudinal_shift_in_cm⁻¹": 865}, "structure": {"cell": {"a": 3.902, "b": 10.305, "c": 10.339}, "sites": [["Ta", "4c", 0, 0.1978, 0.25], ["Ta", "8f", 0, 0.1334, 0.5595], ["N", "4c", 0, 0.7633, 0.25], ["N", "8f", 0, 0.0469, 0.1193], ["N", "8f", 0, 0.3086, 0.0739]], "relaxed_in": "PBE", "starting_structure": "a measured one from the Crystallography Open Database"}, "notes_on_the_results": {"notes": ["Optical vibrations at Γ in cm⁻¹, each with the element that has the largest share of its kinetic energy: 83 (93% Ta), 84 (96% Ta), 85 (93% Ta), 92 (99% Ta), 100 (97% Ta), 113 (99% Ta), 116 (99% Ta), 120 (98% Ta), 132 (99% Ta), 149 (94% Ta), 162 (91% Ta), 176 (97% Ta), 186 (100% N), 190 (94% Ta), 224 (97% Ta), 244 (96% N), 256 (86% N), 259 (97% Ta), 275 (95% N), 296 (94% N), 305 (91% N), 311 (95% N), 379 (96% N), 386 (96% N), 443 (95% N), 453 (95% N), 481 (98% N), 494 (98% N), 497 (97% N), 503 (100% N), 520 (98% N), 526 (97% N), 535 (97% N), 561 (99% N), 566 (98% N), 584 (99% N), 588 (100% N), 666 (96% N), 666 (99% N), 674 (99% N), 713 (99% N), 754 (99% N), 822 (99% N), 833 (99% N), 865 (100% N). In a polar crystal these are the transverse frequencies.", "Each element's frequency in cm⁻¹, if one of its atoms moved in every primitive cell, all in step, with the other atoms held, as a root mean square over sites and directions: Ta 165 and N 539. That leaves out the forces between an atom and its own copies, the nearest 3.9 Å away, so an atom that moved alone could be far faster. The root mean square of all the frequencies at Γ, with the three acoustic ones as zero, is 438 cm⁻¹."]}, "run_times": {"this_calculation": ["Our DFT code, PBE DFPT Γ-point phonons with their ground state (16 atoms, 108 k-points): 88 s on 16 vCPUs (AMD EPYC)."]}}